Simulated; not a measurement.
{"formula": "Na3Mn2PuS6", "space_group": "C2/m", "property": "electric field gradients and quadrupole couplings", "method": {"name": "r²SCAN", "program": "dft", "known_error": "In our tests on 74 crystals, none a known magnet or with a U, 83 quadrupole couplings lay typically 10% from the measured ones, but small ones can be far off, and in four salts with nearly degenerate d orbitals Fe's Mössbauer splittings were mostly 1.6 to 3 times too large."}, "notes": ["The gradients are for atoms at rest. Vzz is the tensor's principal value of largest size. A coupling is the size of eQVzz/h, for the isotope's tabulated quadrupole moment Q (Stone, IAEA, INDC(NDS)-0833, 2021). A site's number counts its element's sites in the structure's order.", "Spin–orbit coupling is left out, which can move the gradients at and beside Pu. In our tests it moved some heavy elements' by next to nothing, and Bi's in Bi₂Se₃ by over half.", "The gradients are those of the magnetic state, whose order, uneven filling of the orbitals or slight distortion can give a site a gradient or an asymmetry that the structure's symmetry forbids. Where it makes a site's atoms differ, the largest is given. An NQR line leaves out the hyperfine field of that order, which would split it.", "The remaining notes are on the crystal's structure and ground state.", "A partly filled 5f shell has several states in r²SCAN, and a calculation can end in one that is up to 0.1 eV per atom above the lowest, with another gap and another ranking of the magnetic orders.", "r²SCAN puts the filled 5f levels of plutonium too high and the empty ones too low, which can close a gap, and then makes its magnetic order unreliable.", "Without a U, r²SCAN can turn an insulating sulfide or selenide with moments into a metal, as r²SCAN did GaV₄S₈ in our tests, though most such metals had no gap in HSE06 either.", "r²SCAN can give a metal moments that are too large, or that the real one lacks, and can choose the wrong order."], "caution": "Some of these results are doubtful; see the notes after them.", "values": {"sites": {"Na1": {"Vzz_1e21_V_per_m2": -0.66, "asymmetry": 0.06, "Vzz_axis": "at 17° to its shortest bond (to S)", "isotope": "23Na", "quadrupole_coupling_size_MHz": 1.65, "highest_NQR_line_MHz": 0.827}, "Na2": {"Vzz_1e21_V_per_m2": 0.46, "asymmetry": 1.0, "isotope": "23Na", "quadrupole_coupling_size_MHz": 1.15, "highest_NQR_line_MHz": 0.662}, "Mn": {"Vzz_1e21_V_per_m2": 0.46, "asymmetry": 0.18, "isotope": "55Mn", "quadrupole_coupling_size_MHz": 3.65, "highest_NQR_line_MHz": 1.09}, "Pu": {"Vzz_1e21_V_per_m2": null}, "S1": {"Vzz_1e21_V_per_m2": -4.29, "asymmetry": 0.86, "isotope": "33S", "quadrupole_coupling_size_MHz": 7.2, "highest_NQR_line_MHz": 4.02}, "S2": {"Vzz_1e21_V_per_m2": 5.08, "asymmetry": 0.58, "isotope": "33S", "quadrupole_coupling_size_MHz": 8.52, "highest_NQR_line_MHz": 4.49}}}, "structure": {"cell": {"a": 6.435, "b": 11.478, "c": 6.938, "beta": 107.83}, "sites": [["Na", "2a", 0, 0, 0], ["Na", "4g", 0, 0.3343, 0], ["Mn", "4h", 0, 0.1646, 0.5], ["Pu", "2d", 0, 0.5, 0.5], ["S", "4i", 0.2283, 0, 0.7218], ["S", "8j", 0.2533, 0.326, 0.7128]], "relaxed_in": "r²SCAN", "starting_structure": "a calculated one from the Alexandria database"}, "ground_state": {"method": "r²SCAN", "program": "dft", "energy_above_hull_meV_per_atom": 28, "magnetic_order": "ferromagnetic", "kind_of_order_is_decided_in_this_method": false}, "notes_on_the_results": {"notes": ["In 10²¹ V/m², Vzz comes out as +16.5 (asymmetry 0.38) at Pu. That isn't given as a value, since the f shell may be partly filled, and this calculation can't be relied on for which of its orbitals are filled.", "At Mn, S1 and S2, a coarser mesh of k-points may change the gradient by up to a quarter, or by 0.04 × 10²¹ V/m² where it is small.", "Where the asymmetry is near 1, Vzz's sign and axis say little.", "The remaining notes are on the crystal's structure and ground state.", "The ground state's moments on plutonium are the spins alone, without the orbital moments that spin–orbit coupling brings. The real moments on plutonium, and their order, may be quite different, or they may vanish.", "The magnetic order is undecided, since the lowest states are too close to rank with confidence.", "Spin–orbit coupling takes the ground state's density of states at the Fermi level from 0.24 to 0.33 per eV per atom."]}, "run_times": {"this_property": ["r²SCAN single point with electric field gradients, 2 runs (12 atoms, spin-polarised): 99 s (448 k-points) and 3.0 min (900 k-points) on 16 vCPUs (Intel Xeon)."]}}